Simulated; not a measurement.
{"formula": "Sr2Mn(CO3)F5", "space_group": "P2_1/c", "property": "electric field gradients and quadrupole couplings", "method": {"name": "r²SCAN+U (U = 1.7 eV on Mn)", "program": "dft", "known_error": "In our tests on 74 crystals, none a known magnet or with a U, 83 quadrupole couplings lay typically 10% from the measured ones, but small ones can be far off, and in four salts with nearly degenerate d orbitals Fe's Mössbauer splittings were mostly 1.6 to 3 times too large."}, "notes": ["The gradients are for atoms at rest. Vzz is the tensor's principal value of largest size. A coupling is the size of eQVzz/h, for the isotope's tabulated quadrupole moment Q (Stone, IAEA, INDC(NDS)-0833, 2021). A site's number counts its element's sites in the structure's order.", "The gradients are those of the magnetic state, whose order, uneven filling of the orbitals or slight distortion can give a site a gradient or an asymmetry that the structure's symmetry forbids. Where it makes a site's atoms differ, the largest is given. An NQR line leaves out the hyperfine field of that order, which would split it.", "The remaining notes are on the crystal's structure and ground state.", "In our tests on five chlorides and bromides, the gap in r²SCAN with a U was up to 1.5 eV too narrow. We have tested no fluoride, whose gap may be several eV too narrow.", "r²SCAN+U can choose the wrong magnetic order, or give one to a crystal that really has none."], "caution": "Some of these results are doubtful; see the notes after them.", "structure": {"cell": {"a": 5.539, "b": 8.881, "c": 13.715, "beta": 106.89}, "sites": [["Sr", "4e", 0.1965, 0.1441, 0.4118], ["Sr", "4e", 0.1929, 0.6097, 0.4031], ["Mn", "4e", 0.3094, 0.1249, 0.6705], ["C", "4e", 0.3184, 0.621, 0.64], ["O", "4e", 0.0862, 0.62, 0.5864], ["O", "4e", 0.3631, 0.6233, 0.7387], ["O", "4e", 0.495, 0.6197, 0.598], ["F", "4e", 0.0156, 0.6276, 0.9296], ["F", "4e", 0.1653, 0.5537, 0.2281], ["F", "4e", 0.1902, 0.2171, 0.2348], ["F", "4e", 0.3921, 0.2136, 0.0732], ["F", "4e", 0.4128, 0.5133, 0.084]], "relaxed_in": "r²SCAN+U (U = 1.7 eV on Mn)", "starting_structure": "a calculated one from the Materials Project"}, "values": {"sites": {"Sr1": {"Vzz_1e21_V_per_m2": -3.71, "asymmetry": 0.7, "isotope": "87Sr", "quadrupole_coupling_size_MHz": 27.4, "highest_NQR_line_MHz": 4.38}, "Sr2": {"Vzz_1e21_V_per_m2": 4.77, "asymmetry": 0.45, "isotope": "87Sr", "quadrupole_coupling_size_MHz": 35.1, "highest_NQR_line_MHz": 5.76}, "Mn": {"Vzz_1e21_V_per_m2": -8.03, "asymmetry": 0.58, "Vzz_axis": "towards a neighbouring F", "isotope": "55Mn", "quadrupole_coupling_size_MHz": 64.1, "highest_NQR_line_MHz": 18.2}, "C": {"Vzz_1e21_V_per_m2": 2.98, "asymmetry": 0.31}, "O1": {"Vzz_1e21_V_per_m2": 11.9, "asymmetry": 0.9, "isotope": "17O", "quadrupole_coupling_size_MHz": 7.37, "highest_NQR_line_MHz": 1.98}, "O2": {"Vzz_1e21_V_per_m2": 11.9, "asymmetry": 0.06, "isotope": "17O", "quadrupole_coupling_size_MHz": 7.35, "highest_NQR_line_MHz": 2.2}, "O3": {"Vzz_1e21_V_per_m2": -12.1, "asymmetry": 0.97, "isotope": "17O", "quadrupole_coupling_size_MHz": 7.48, "highest_NQR_line_MHz": 1.99}, "F1": {"Vzz_1e21_V_per_m2": 6.9, "asymmetry": 0.06}, "F2": {"Vzz_1e21_V_per_m2": 3.37, "asymmetry": 0.73}, "F3": {"Vzz_1e21_V_per_m2": 8.23, "asymmetry": 0.26}, "F4": {"Vzz_1e21_V_per_m2": 2.59, "asymmetry": 0.52}, "F5": {"Vzz_1e21_V_per_m2": 7.93, "asymmetry": 0.22}}}, "ground_state": {"method": "r²SCAN+U", "program": "dft", "energy_above_hull_meV_per_atom": 10, "magnetic_order": "ferromagnetic", "kind_of_order_is_decided_in_this_method": false}, "notes_on_the_results": {"notes": ["By Löwdin's projections, Mn's d orbitals hold 4.90 electrons, and dxy + dx²−y² − (dxz + dyz)/2 − dz² is −0.49, with z along the axis of Vzz. These counts move charge from anions to cations, so they compare only between sites with like neighbours, and to about 0.03 electron. A positive imbalance makes Vzz more positive, but uneven p orbitals, which aren't counted, often outweigh it.", "Where the asymmetry is near 1, Vzz's sign and axis say little.", "The remaining notes are on the crystal's structure and ground state.", "The magnetic order is undecided, since the lowest states are too close to rank with confidence.", "The gap depends on the order: in r²SCAN+U and on the same k-points, another state, with opposed spins and no net moment, has a gap that is 0.11 eV wider.", "The electrons with a U may settle in several states, and this is the lowest that a search found in this cell."]}, "run_times": {"this_property": ["r²SCAN+U single point with electric field gradients (48 atoms, 72 k-points, spin-polarised): 1.8 min on 16 vCPUs (AMD EPYC).", "r²SCAN+U single point (48 atoms, 72 k-points, spin-polarised): 2.3 min on 16 vCPUs (AMD EPYC).", "Together these used 65 vCPU-minutes."]}}